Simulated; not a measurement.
{"formula": "BaAg2MgV2O8", "space_group": "P-3", "property": "point defect", "of": {"defect": "Ag vacancy"}, "method": {"name": "HSE06 supercell at one k-point, with the atoms held where r²SCAN left them after a search in PBEsol, and corrected for its size", "program": "VASP 6.6.1, with our DFT code for the band gap and the permittivities, and pydefect 0.10.1 for the correction", "known_error": "This sort of defect wasn't checked systematically, but donors' levels deeper than 0.1 eV were 0.3 eV from measured ones on average, and anion vacancies' 0.5 eV; it binds localised holes less deeply than our study in r²SCAN, by up to 2 eV in the widest gaps."}, "notes": ["Charges from +1 to −1 were calculated, in a supercell of 84 atoms whose images lie 9.5 Å apart. There, at one mean-value k-point, away from Γ, VASP relaxed eight defect structures with PBEsol, and then, with r²SCAN, the best at each charge that the defect held. A relaxation stops, often at its first step in the second functional, once it is predicted to gain under 4 meV more in the first or 8 meV in the second, and that gain is counted. One that runs out of steps may have up to 50 meV left. The size correction (after Kumagai and Oba) uses a static permittivity of 10.4 to 16.7 by axis.", "In such a compound of V, HSE06's gap may be too wide as well as too narrow, and the levels' depths err with it.", "The remaining notes are on the crystal's structure and ground state.", "r²SCAN puts Cu's and Ag's filled d levels too high, so such a compound's gap is typically 0.8 to 1.5 eV too narrow, and can close."], "caution": "Some of these results are doubtful; see the notes after them.", "structure": {"cell": {"a": 5.509, "c": 7.215}, "sites": [["Ag", "2d", "1/3", "2/3", 0.3175], ["Ba", "1a", 0, 0, 0], ["Mg", "1b", 0, 0, 0.5], ["V", "2d", "1/3", "2/3", 0.7489], ["O", "2d", "1/3", "2/3", 0.9815], ["O", "6g", 0.0897, 0.3331, 0.6757]], "relaxed_in": "r²SCAN", "starting_structure": "a calculated one from the Materials Cloud three-dimensional crystals database, as copied in the data set Massive Atomic Diversity"}, "values": {"host_band_gap_eV": 4.42, "stable_charges": [0, -1], "further_charges_may_be_stable": true, "transition_levels": [{"charges": "0/-1", "above_valence_band_eV": null, "below_conduction_band_eV": null}]}, "ground_state": {"method": "r²SCAN", "program": "our DFT code", "energy_above_hull_meV_per_atom": 0, "magnetic_order": "none"}, "notes_on_the_results": {"notes": ["VASP then ran HSE06 on two of the defect's structures and on the perfect cell, with the atoms held. Those are the states that were stable in r²SCAN or might become so, and the hybrid hasn't tested any other charge. The valence-band top is the perfect cell's highest level, moved by r²SCAN's step from its k-point to the true top, and the gap of 4.4 eV is HSE06's by our DFT code.", "As the Fermi level rises through the gap, the defect's charge goes from 0 to −1. (0/−1) isn't settled: at a charge of 0, the study in r²SCAN, with self-interaction taken out, traps its hole, and the hybrid binds it less than that study does, and by under 0.6 eV if at all, on a structure from that study. It isn't known whether the defect can turn positive.", "Counting from the valence-band top, the study from r²SCAN's energies, in the same gap, has (0/−1) at 0.93 eV. That study's energy at a charge of 0 isn't plain r²SCAN's, whose self-interaction tends to spread a carrier. The trapped hole's energy is taken from its orbital, as calculated in the same structure without that carrier.", "At a charge of −1, its 4 nearest O (at first 2.33 to 2.42 Å away) move about 0.1 Å outwards.", "With self-interaction taken out, the study in r²SCAN traps a hole 0.93 eV from the valence-band top, at a charge of 0. Methods can differ by half an eV or more on such a carrier, even on one structure.", "These further numbers aren't settled. A state at a charge of 0 isn't counted, since a carrier is bound less than in r²SCAN with its self-interaction taken out. If it is counted, then by HSE06's own states, at 0 and −1, (0/−1) lies 0.50 eV above the valence-band top.", "No starting structure put a second hole into the first one's distortion, so a state with two may lie lower than any here, which would deepen its level or add one."]}, "run_times": {"this_property": ["Our DFT code, r²SCAN single point (14 atoms, 4×4×4 k-mesh): 8 s on 4 vCPUs (AMD EPYC).", "Our DFT code, HSE06 single point with band energies (14 atoms, 24 k-points, bands at 2 k-points): 29 s on 16 vCPUs (AMD EPYC).", "Our DFT code, r²SCAN single point with band energies (14 atoms, 108 k-points, bands at 4 k-points): 10 s on 4 vCPUs (AMD EPYC).", "Our DFT code, r²SCAN DFPT Γ-point phonons, permittivity and Born charges with their ground state (14 atoms, 4×4×4 k-mesh, further k-points of its own for the field's response): 22 s on 16 vCPUs (AMD EPYC).", "Our DFT code, r²SCAN DFPT Γ-point phonons with their ground state (14 atoms, 192 k-points): 46 s on 16 vCPUs (AMD EPYC).", "pydefect, finite-size charge corrections, 12 runs: 2 to 3 s each on 4 vCPUs, summing to 27 s.", "Its runs, timed or not, include those on the perfect crystal, and the semilocal search for the defect's structures."]}}